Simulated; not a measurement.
{"material": "amorphous La₀.₈B₀.₂O₁.₅ on 4H-SiC", "family": "amorphous insulators on GaN and silicon carbide", "design": {"channel": "4H-SiC", "host": "La", "guest": "B", "share": 0.2, "nitrogen": 0}, "what": "one periodic stack of amorphous La₀.₈B₀.₂O₁.₅ and 4H-SiC(0001), with two interfaces", "formula": "La29B7C120H24O66Si120", "method": "Quenched from the melt with the learned potential PET-MAD, and partly relaxed in r²SCAN with the channel's inner planes held. The barriers use this stack's line-up, HSE06 edges for the channel, and dielectric-dependent PBE0 edges for the vibrating glass. The channel is two mirrored halves, whose backs are capped with hydrogen and face each other across a gap.", "check_against_measurements": {"summary": "Barriers for holes were compared with 18 photoemission values from three groups, mostly of simple oxides on GaN. A change of insulator within one group's values was 0.63 eV off, against 1.03 eV for predicting no change, but among the metal oxides alone it was hardly better than predicting no change. Barriers for electrons failed the same check (1.6 eV off, no better than no change), and oxynitrides, the interface's own dipole and the other properties are unchecked.", "properties": {"barrier for holes": {"bar": "missed, with an error in a change of 0.63 eV, where 0.5 was allowed and predicting no change gives 1.03", "least_change_taken_as_resolved": "0.65 eV"}}, "failed": {"barrier for electrons": "an error in a change of 1.63 eV, against a bar of 0.50 and 1.60 for predicting no change"}}, "caveats": ["The hybrid's gaps of these glasses can miss those of real films by about 2 eV either way. Silica's is 9.9 eV against a measured 8.9 (Afanas'ev and Stesmans, 2000), and MgO's barriers on GaN are 2.3 eV for holes and 0.1 for electrons, against a measured 1.2 and 2.8 (Supardan and colleagues, 2019)."], "caution": "Some of these results are doubtful; see the notes after them.", "quench_ps": 14.1, "barriers_ev": {"electrons": 0.77, "holes": 1.729}, "r2scan_gap_at_one_k_point_ev": 1.619, "largest_force_left_ev_angstrom": 0.158, "structure_from_learned_potential": {"lattice_angstrom": [[9.228, 5.328, 0.0], [-9.228, 5.328, 0.0], [0.0, 0.0, 45.652]], "sites_fractional": [["Si", 0.0045, 0.5044, 0.6013], ["Si", 0.1641, 0.8358, 0.6001], ["Si", 0.0018, 0.9984, 0.5997], ["Si", 0.1713, 0.3396, 0.5993], ["Si", 0.3346, 0.6655, 0.5972], ["Si", 0.3274, 0.1621, 0.5997], ["Si", 0.4949, 0.5018, 0.6007], ["Si", 0.6668, 0.8386, 0.6006], ["Si", 0.4914, 0.9936, 0.6007], ["Si", 0.6636, 0.3281, 0.6033], ["Si", 0.8274, 0.6638, 0.6017], ["Si", 0.8394, 0.1673, 0.6004], ["C", 0.168, 0.6707, 0.5867], ["C", 0.3306, 0.9995, 0.5857], ["C", 0.1653, 0.1686, 0.5863], ["C", 0.3339, 0.5002, 0.5842], ["C", 0.4997, 0.8342, 0.5858], ["C", 0.4982, 0.3328, 0.589], ["C", 0.6633, 0.6673, 0.5875], ["C", 0.8361, 0.0001, 0.5864], ["C", 0.6651, 0.163, 0.5885], ["C", 0.831, 0.4969, 0.5884], ["C", 0.9958, 0.8295, 0.5865], ["C", 0.0027, 0.3371, 0.5869], ["Si", 0.1664, 0.6676, 0.545], ["Si", 0.3329, 0.9997, 0.5448], ["Si", 0.1663, 0.1671, 0.5449], ["Si", 0.3337, 0.4998, 0.544], ["Si", 0.5003, 0.8339, 0.5448], ["Si", 0.5, 0.3334, 0.5459], ["Si", 0.666, 0.6668, 0.5456], ["Si", 0.8339, 0.9998, 0.5451], ["Si", 0.6664, 0.1663, 0.546], ["Si", 0.8326, 0.499, 0.5461], ["Si", 0.9988, 0.8322, 0.5452], ["Si", 0.0004, 0.3341, 0.5453], ["C", 0.1667, 0.5, 0.5315], ["C", 0.3333, 0.8333, 0.5315], ["C", 0.1667, 1.0, 0.5315], ["C", 0.3333, 0.3333, 0.5315], ["C", 0.5, 0.6667, 0.5315], ["C", 0.5, 0.1667, 0.5315], ["C", 0.6667, 0.5, 0.5315], ["C", 0.8333, 0.8333, 0.5315], ["C", 0.6667, 1.0, 0.5315], ["C", 0.8333, 0.3333, 0.5315], ["C", 0.0, 0.6667, 0.5315], ["C", 0.0, 0.1667, 0.5315], ["Si", 0.1667, 0.5, 0.49], ["Si", 0.3333, 0.8333, 0.49], ["Si", 0.1667, 1.0, 0.49], ["Si", 0.3333, 0.3333, 0.49], ["Si", 0.5, 0.6667, 0.49], ["Si", 0.5, 0.1667, 0.49], ["Si", 0.6667, 0.5, 0.49], ["Si", 0.8333, 0.8333, 0.49], ["Si", 0.6667, 1.0, 0.49], ["Si", 0.8333, 0.3333, 0.49], ["Si", 0.0, 0.6667, 0.49], ["Si", 0.0, 0.1667, 0.49], ["C", 0.1667, 0.6667, 0.4762], ["C", 0.3333, 0.0, 0.4762], ["C", 0.1667, 0.1667, 0.4762], ["C", 0.3333, 0.5, 0.4762], ["C", 0.5, 0.8333, 0.4762], ["C", 0.5, 0.3333, 0.4762], ["C", 0.6667, 0.6667, 0.4762], ["C", 0.8333, 0.0, 0.4762], ["C", 0.6667, 0.1667, 0.4762], ["C", 0.8333, 0.5, 0.4762], ["C", 0.0, 0.8333, 0.4762], ["C", 0.0, 0.3333, 0.4762], ["Si", 0.1667, 0.6667, 0.4348], ["Si", 0.3333, 0.0, 0.4348], ["Si", 0.1667, 0.1667, 0.4348], ["Si", 0.3333, 0.5, 0.4348], ["Si", 0.5, 0.8333, 0.4348], ["Si", 0.5, 0.3333, 0.4348], ["Si", 0.6667, 0.6667, 0.4348], ["Si", 0.8333, 0.0, 0.4348], ["Si", 0.6667, 0.1667, 0.4348], ["Si", 0.8333, 0.5, 0.4348], ["Si", 0.0, 0.8333, 0.4348], ["Si", 0.0, 0.3333, 0.4348], ["C", 1.0, 0.5, 0.4212], ["C", 0.1667, 0.8333, 0.4212], ["C", 0.0, 0.0, 0.4212], ["C", 0.1667, 0.3333, 0.4212], ["C", 0.3333, 0.6667, 0.4212], ["C", 0.3333, 0.1667, 0.4212], ["C", 0.5, 0.5, 0.4212], ["C", 0.6667, 0.8333, 0.4212], ["C", 0.5, 1.0, 0.4212], ["C", 0.6667, 0.3333, 0.4212], ["C", 0.8333, 0.6667, 0.4212], ["C", 0.8333, 0.1667, 0.4212], ["Si", 1.0, 0.5, 0.3797], ["Si", 0.1667, 0.8333, 0.3797], ["Si", 0.0, 0.0, 0.3797], ["Si", 0.1667, 0.3333, 0.3797], ["Si", 0.3333, 0.6667, 0.3797], ["Si", 0.3333, 0.1667, 0.3797], ["Si", 0.5, 0.5, 0.3797], ["Si", 0.6667, 0.8333, 0.3797], ["Si", 0.5, 1.0, 0.3797], ["Si", 0.6667, 0.3333, 0.3797], ["Si", 0.8333, 0.6667, 0.3797], ["Si", 0.8333, 0.1667, 0.3797], ["C", 0.1667, 0.6667, 0.3659], ["C", 0.3333, 0.0, 0.3659], ["C", 0.1667, 0.1667, 0.3659], ["C", 0.3333, 0.5, 0.3659], ["C", 0.5, 0.8333, 0.3659], ["C", 0.5, 0.3333, 0.3659], ["C", 0.6667, 0.6667, 0.3659], ["C", 0.8333, 0.0, 0.3659], ["C", 0.6667, 0.1667, 0.3659], ["C", 0.8333, 0.5, 0.3659], ["C", 0.0, 0.8333, 0.3659], ["C", 0.0, 0.3333, 0.3659], ["H", 0.1667, 0.6667, 0.3424], ["H", 0.3333, 0.0, 0.3424], ["H", 0.1667, 0.1667, 0.3424], ["H", 0.3333, 0.5, 0.3424], ["H", 0.5, 0.8333, 0.3424], ["H", 0.5, 0.3333, 0.3424], ["H", 0.6667, 0.6667, 0.3424], ["H", 0.8333, 0.0, 0.3424], ["H", 0.6667, 0.1667, 0.3424], ["H", 0.8333, 0.5, 0.3424], ["H", 0.0, 0.8333, 0.3424], ["H", 0.0, 0.3333, 0.3424], ["Si", 0.9985, 0.4983, 0.9987], ["Si", 0.1671, 0.8376, 0.9998], ["Si", 0.0053, 0.0046, 0.0005], ["Si", 0.1662, 0.3345, 0.0057], ["Si", 0.3265, 0.666, 0.9992], ["Si", 0.3368, 0.1758, 0.0002], ["Si", 0.4974, 0.5026, 0.0002], ["Si", 0.6665, 0.8336, 0.0003], ["Si", 0.5001, 0.0014, 0.997], ["Si", 0.6693, 0.3341, 0.9986], ["Si", 0.8334, 0.6684, 0.9978], ["Si", 0.8363, 0.1638, 0.9995], ["C", 0.163, 0.6674, 0.0135], ["C", 0.3354, 0.0049, 0.0128], ["C", 0.169, 0.1689, 0.0155], ["C", 0.333, 0.5037, 0.0147], ["C", 0.4973, 0.8333, 0.0126], ["C", 0.5042, 0.3383, 0.0137], ["C", 0.6669, 0.667, 0.0134], ["C", 0.8349, 0.9992, 0.0141], ["C", 0.6681, 0.1662, 0.0124], ["C", 0.834, 0.5018, 0.0126], ["C", 0.9992, 0.8342, 0.0134], ["C", 0.9978, 0.3335, 0.0144], ["Si", 0.1658, 0.6669, 0.0548], ["Si", 0.3342, 0.0009, 0.0545], ["Si", 0.167, 0.1667, 0.0562], ["Si", 0.3334, 0.5009, 0.0558], ["Si", 0.4993, 0.8337, 0.0544], ["Si", 0.5013, 0.3343, 0.0549], ["Si", 0.6671, 0.6666, 0.0548], ["Si", 0.8333, 0.9996, 0.0552], ["Si", 0.6665, 0.1662, 0.0543], ["Si", 0.8335, 0.5006, 0.0544], ["Si", 0.9993, 0.8328, 0.0548], ["Si", 0.9993, 0.3334, 0.0557], ["C", 0.1667, 0.5, 0.0688], ["C", 0.3333, 0.8333, 0.0688], ["C", 0.1667, 1.0, 0.0688], ["C", 0.3333, 0.3333, 0.0688], ["C", 0.5, 0.6667, 0.0688], ["C", 0.5, 0.1667, 0.0688], ["C", 0.6667, 0.5, 0.0688], ["C", 0.8333, 0.8333, 0.0688], ["C", 0.6667, 1.0, 0.0688], ["C", 0.8333, 0.3333, 0.0688], ["C", 0.0, 0.6667, 0.0688], ["C", 0.0, 0.1667, 0.0688], ["Si", 0.1667, 0.5, 0.1103], ["Si", 0.3333, 0.8333, 0.1103], ["Si", 0.1667, 1.0, 0.1103], ["Si", 0.3333, 0.3333, 0.1103], ["Si", 0.5, 0.6667, 0.1103], ["Si", 0.5, 0.1667, 0.1103], ["Si", 0.6667, 0.5, 0.1103], ["Si", 0.8333, 0.8333, 0.1103], ["Si", 0.6667, 1.0, 0.1103], ["Si", 0.8333, 0.3333, 0.1103], ["Si", 0.0, 0.6667, 0.1103], ["Si", 0.0, 0.1667, 0.1103], ["C", 0.1667, 0.6667, 0.1241], ["C", 0.3333, 0.0, 0.1241], ["C", 0.1667, 0.1667, 0.1241], ["C", 0.3333, 0.5, 0.1241], ["C", 0.5, 0.8333, 0.1241], ["C", 0.5, 0.3333, 0.1241], ["C", 0.6667, 0.6667, 0.1241], ["C", 0.8333, 0.0, 0.1241], ["C", 0.6667, 0.1667, 0.1241], ["C", 0.8333, 0.5, 0.1241], ["C", 0.0, 0.8333, 0.1241], ["C", 0.0, 0.3333, 0.1241], ["Si", 0.1667, 0.6667, 0.1655], ["Si", 0.3333, 0.0, 0.1655], ["Si", 0.1667, 0.1667, 0.1655], ["Si", 0.3333, 0.5, 0.1655], ["Si", 0.5, 0.8333, 0.1655], ["Si", 0.5, 0.3333, 0.1655], ["Si", 0.6667, 0.6667, 0.1655], ["Si", 0.8333, 0.0, 0.1655], ["Si", 0.6667, 0.1667, 0.1655], ["Si", 0.8333, 0.5, 0.1655], ["Si", 0.0, 0.8333, 0.1655], ["Si", 0.0, 0.3333, 0.1655], ["C", 1.0, 0.5, 0.1791], ["C", 0.1667, 0.8333, 0.1791], ["C", 0.0, 0.0, 0.1791], ["C", 0.1667, 0.3333, 0.1791], ["C", 0.3333, 0.6667, 0.1791], ["C", 0.3333, 0.1667, 0.1791], ["C", 0.5, 0.5, 0.1791], ["C", 0.6667, 0.8333, 0.1791], ["C", 0.5, 1.0, 0.1791], ["C", 0.6667, 0.3333, 0.1791], ["C", 0.8333, 0.6667, 0.1791], ["C", 0.8333, 0.1667, 0.1791], ["Si", 1.0, 0.5, 0.2206], ["Si", 0.1667, 0.8333, 0.2206], ["Si", 0.0, 0.0, 0.2206], ["Si", 0.1667, 0.3333, 0.2206], ["Si", 0.3333, 0.6667, 0.2206], ["Si", 0.3333, 0.1667, 0.2206], ["Si", 0.5, 0.5, 0.2206], ["Si", 0.6667, 0.8333, 0.2206], ["Si", 0.5, 1.0, 0.2206], ["Si", 0.6667, 0.3333, 0.2206], ["Si", 0.8333, 0.6667, 0.2206], ["Si", 0.8333, 0.1667, 0.2206], ["C", 0.1667, 0.6667, 0.2344], ["C", 0.3333, 0.0, 0.2344], ["C", 0.1667, 0.1667, 0.2344], ["C", 0.3333, 0.5, 0.2344], ["C", 0.5, 0.8333, 0.2344], ["C", 0.5, 0.3333, 0.2344], ["C", 0.6667, 0.6667, 0.2344], ["C", 0.8333, 0.0, 0.2344], ["C", 0.6667, 0.1667, 0.2344], ["C", 0.8333, 0.5, 0.2344], ["C", 0.0, 0.8333, 0.2344], ["C", 0.0, 0.3333, 0.2344], ["H", 0.1667, 0.6667, 0.2579], ["H", 0.3333, 0.0, 0.2579], ["H", 0.1667, 0.1667, 0.2579], ["H", 0.3333, 0.5, 0.2579], ["H", 0.5, 0.8333, 0.2579], ["H", 0.5, 0.3333, 0.2579], ["H", 0.6667, 0.6667, 0.2579], ["H", 0.8333, 0.0, 0.2579], ["H", 0.6667, 0.1667, 0.2579], ["H", 0.8333, 0.5, 0.2579], ["H", 0.0, 0.8333, 0.2579], ["H", 0.0, 0.3333, 0.2579], ["O", 0.6877, 0.2579, 0.8605], ["La", 0.4817, 0.1051, 0.7571], ["O", 0.5492, 0.8216, 0.8391], ["O", 0.3469, 0.5312, 0.9085], ["O", 0.2018, 0.3697, 0.6354], ["O", 0.908, 0.5114, 0.8956], ["La", 0.8546, 0.6758, 0.8702], ["La", 0.3614, 0.7015, 0.8033], ["O", 0.2976, 0.1305, 0.6353], ["O", 0.4613, 0.1129, 0.8184], ["O", 0.4659, 0.5063, 0.6371], ["O", 0.3328, 0.8504, 0.9037], ["O", 0.2286, 0.2564, 0.7089], ["O", 0.2251, 0.5426, 0.8415], ["O", 0.5488, 0.6592, 0.7637], ["La", 0.7713, 0.2211, 0.9256], ["O", 0.0237, 0.5231, 0.6368], ["La", 0.3086, 0.0406, 0.9297], ["O", 0.0054, 0.2674, 0.8993], ["B", 0.1617, 0.99, 0.6471], ["O", 0.4791, 0.5047, 0.9648], ["B", 0.3221, 0.002, 0.8134], ["O", 0.4633, 0.527, 0.8089], ["O", 0.032, 0.9993, 0.6356], ["O", 0.7281, 0.335, 0.7748], ["O", 0.2589, 0.878, 0.729], ["O", 0.6701, 0.8331, 0.9647], ["La", 0.2545, 0.2729, 0.7929], ["O", 0.2024, 0.6329, 0.7227], ["O", 0.8297, 0.6707, 0.9616], ["O", 0.321, 0.5332, 0.6765], ["La", 0.0101, 0.7846, 0.799], ["B", 0.8684, 0.3013, 0.7154], ["O", 0.3356, 0.2008, 0.9652], ["O", 0.546, 0.1612, 0.7063], ["La", 0.4992, 0.9793, 0.8648], ["O", 0.1676, 0.0042, 0.6778], ["B", 0.3283, 0.51, 0.6463], ["O", 0.8597, 0.1653, 0.6356], ["O", 0.9096, 0.5479, 0.8256], ["O", 0.9249, 0.8831, 0.8385], ["La", 0.6401, 0.374, 0.8154], ["La", 0.0872, 0.6658, 0.9287], ["O", 0.0189, 0.843, 0.9033], ["La", 0.7191, 0.9458, 0.739], ["La", 0.8547, 0.4951, 0.6686], ["O", 0.5495, 0.2296, 0.9033], ["La", 0.0208, 0.8807, 0.7209], ["O", 0.537, 0.8447, 0.6958], ["O", 0.267, 0.273, 0.8428], ["O", 0.8783, 0.2726, 0.6866], ["O", 0.8446, 0.677, 0.6995], ["La", 0.4846, 0.7793, 0.9294], ["O", 0.3056, 0.6507, 0.9639], ["B", 0.6145, 0.3056, 0.8781], ["O", 0.8675, 0.4289, 0.7207], ["La", 0.9814, 0.4015, 0.8565], ["O", 0.2704, 0.8717, 0.8276], ["La", 0.6703, 0.7103, 0.6728], ["La", 0.4181, 0.2479, 0.6813], ["O", 0.2404, 0.0218, 0.7918], ["O", 0.2291, 0.1881, 0.9075], ["O", 0.4609, 0.318, 0.7677], ["O", 0.6681, 0.8566, 0.636], ["O", 0.9435, 0.6748, 0.7554], ["O", 0.6924, 0.6897, 0.9034], ["O", 0.6552, 0.3157, 0.6398], ["La", 0.406, 0.5099, 0.8626], ["O", 0.7064, 0.6156, 0.7945], ["O", 0.5431, 0.4826, 0.7031], ["O", 0.4971, 0.9996, 0.9612], ["O", 0.6733, 0.3351, 0.9628], ["O", 0.8621, 0.9598, 0.6975], ["La", 0.0388, 0.1748, 0.6735], ["O", 0.0278, 0.0229, 0.9654], ["La", 0.7783, 0.9569, 0.8134], ["La", 0.0709, 0.112, 0.8686], ["O", 0.8761, 0.221, 0.7378], ["O", 0.6052, 0.4269, 0.8706], ["O", 0.1678, 0.8438, 0.9641], ["O", 0.8109, 0.6551, 0.6374], ["O", 0.3353, 0.6418, 0.6328], ["La", 0.9867, 0.4566, 0.767], ["O", 0.2015, 0.7201, 0.7709], ["O", 0.4664, 0.971, 0.6363], ["O", 0.9963, 0.4826, 0.9632], ["O", 0.579, 0.9596, 0.7759], ["La", 0.7043, 0.5121, 0.7419], ["O", 0.1627, 0.8593, 0.6364], ["O", 0.197, 0.4344, 0.7717], ["O", 0.934, 0.1741, 0.8338], ["B", 0.5738, 0.6021, 0.7887], ["La", 0.6589, 0.0685, 0.6672], ["La", 0.3374, 0.4886, 0.7262], ["O", 0.892, 0.9329, 0.7684], ["La", 0.8594, 0.8943, 0.9317], ["O", 0.6625, 0.9943, 0.9028], ["La", 0.6185, 0.4779, 0.9318], ["La", 0.196, 0.3379, 0.9374], ["O", 0.8564, 0.1617, 0.9643], ["La", 0.3081, 0.7607, 0.6755], ["B", 0.2209, 0.7454, 0.7409]]}, "structure_after_r2scan": {"lattice_angstrom": [[9.228, 5.328, 0.0], [-9.228, 5.328, 0.0], [0.0, 0.0, 45.652]], "sites_fractional": [["Si", 0.0046, 0.5034, 0.6013], ["Si", 0.1654, 0.8355, 0.5999], ["Si", 0.0022, 0.9979, 0.5993], ["Si", 0.1707, 0.3372, 0.5984], ["Si", 0.3347, 0.6641, 0.5971], ["Si", 0.3285, 0.1618, 0.5992], ["Si", 0.4949, 0.5002, 0.6005], ["Si", 0.667, 0.8373, 0.6004], ["Si", 0.4938, 0.9937, 0.6014], ["Si", 0.6646, 0.329, 0.6032], ["Si", 0.8294, 0.6627, 0.6014], ["Si", 0.8391, 0.1666, 0.601], ["C", 0.1684, 0.6698, 0.5867], ["C", 0.3326, 0.999, 0.5858], ["C", 0.1658, 0.1673, 0.5857], ["C", 0.3341, 0.4993, 0.5839], ["C", 0.4998, 0.8332, 0.586], ["C", 0.4988, 0.3324, 0.5887], ["C", 0.6643, 0.6663, 0.5876], ["C", 0.8362, 0.9999, 0.5865], ["C", 0.6659, 0.1632, 0.5887], ["C", 0.832, 0.4966, 0.588], ["C", 0.9967, 0.8291, 0.5864], ["C", 0.0021, 0.3357, 0.5868], ["Si", 0.1665, 0.6676, 0.5451], ["Si", 0.3335, 0.9996, 0.5449], ["Si", 0.1663, 0.1669, 0.5447], ["Si", 0.3338, 0.4997, 0.5439], ["Si", 0.5002, 0.8338, 0.545], ["Si", 0.5001, 0.3333, 0.5459], ["Si", 0.6661, 0.6666, 0.5457], ["Si", 0.834, 0.9999, 0.5452], ["Si", 0.6664, 0.1661, 0.5462], ["Si", 0.8328, 0.4988, 0.546], ["Si", 0.9989, 0.8321, 0.5452], ["Si", 0.0, 0.3338, 0.5453], ["C", 0.1667, 0.5, 0.5315], ["C", 0.3333, 0.8333, 0.5315], ["C", 0.1667, 1.0, 0.5315], ["C", 0.3333, 0.3333, 0.5315], ["C", 0.5, 0.6667, 0.5315], ["C", 0.5, 0.1667, 0.5315], ["C", 0.6667, 0.5, 0.5315], ["C", 0.8333, 0.8333, 0.5315], ["C", 0.6667, 1.0, 0.5315], ["C", 0.8333, 0.3333, 0.5315], ["C", 0.0, 0.6667, 0.5315], ["C", 0.0, 0.1667, 0.5315], ["Si", 0.1667, 0.5, 0.49], ["Si", 0.3333, 0.8333, 0.49], ["Si", 0.1667, 1.0, 0.49], ["Si", 0.3333, 0.3333, 0.49], ["Si", 0.5, 0.6667, 0.49], ["Si", 0.5, 0.1667, 0.49], ["Si", 0.6667, 0.5, 0.49], ["Si", 0.8333, 0.8333, 0.49], ["Si", 0.6667, 1.0, 0.49], ["Si", 0.8333, 0.3333, 0.49], ["Si", 0.0, 0.6667, 0.49], ["Si", 0.0, 0.1667, 0.49], ["C", 0.1667, 0.6667, 0.4762], ["C", 0.3333, 0.0, 0.4762], ["C", 0.1667, 0.1667, 0.4762], ["C", 0.3333, 0.5, 0.4762], ["C", 0.5, 0.8333, 0.4762], ["C", 0.5, 0.3333, 0.4762], ["C", 0.6667, 0.6667, 0.4762], ["C", 0.8333, 0.0, 0.4762], ["C", 0.6667, 0.1667, 0.4762], ["C", 0.8333, 0.5, 0.4762], ["C", 0.0, 0.8333, 0.4762], ["C", 0.0, 0.3333, 0.4762], ["Si", 0.1667, 0.6667, 0.4348], ["Si", 0.3333, 0.0, 0.4348], ["Si", 0.1667, 0.1667, 0.4348], ["Si", 0.3333, 0.5, 0.4348], ["Si", 0.5, 0.8333, 0.4348], ["Si", 0.5, 0.3333, 0.4348], ["Si", 0.6667, 0.6667, 0.4348], ["Si", 0.8333, 0.0, 0.4348], ["Si", 0.6667, 0.1667, 0.4348], ["Si", 0.8333, 0.5, 0.4348], ["Si", 0.0, 0.8333, 0.4348], ["Si", 0.0, 0.3333, 0.4348], ["C", 1.0, 0.5, 0.4212], ["C", 0.1667, 0.8333, 0.4212], ["C", 0.0, 0.0, 0.4212], ["C", 0.1667, 0.3333, 0.4212], ["C", 0.3333, 0.6667, 0.4212], ["C", 0.3333, 0.1667, 0.4212], ["C", 0.5, 0.5, 0.4212], ["C", 0.6667, 0.8333, 0.4212], ["C", 0.5, 1.0, 0.4212], ["C", 0.6667, 0.3333, 0.4212], ["C", 0.8333, 0.6667, 0.4212], ["C", 0.8333, 0.1667, 0.4212], ["Si", 1.0, 0.5, 0.3797], ["Si", 0.1667, 0.8333, 0.3797], ["Si", 0.0, 0.0, 0.3797], ["Si", 0.1667, 0.3333, 0.3797], ["Si", 0.3333, 0.6667, 0.3797], ["Si", 0.3333, 0.1667, 0.3797], ["Si", 0.5, 0.5, 0.3797], ["Si", 0.6667, 0.8333, 0.3797], ["Si", 0.5, 1.0, 0.3797], ["Si", 0.6667, 0.3333, 0.3797], ["Si", 0.8333, 0.6667, 0.3797], ["Si", 0.8333, 0.1667, 0.3797], ["C", 0.1667, 0.6667, 0.3659], ["C", 0.3333, 0.0, 0.3659], ["C", 0.1667, 0.1667, 0.3659], ["C", 0.3333, 0.5, 0.3659], ["C", 0.5, 0.8333, 0.3659], ["C", 0.5, 0.3333, 0.3659], ["C", 0.6667, 0.6667, 0.3659], ["C", 0.8333, 0.0, 0.3659], ["C", 0.6667, 0.1667, 0.3659], ["C", 0.8333, 0.5, 0.3659], ["C", 0.0, 0.8333, 0.3659], ["C", 0.0, 0.3333, 0.3659], ["H", 0.1667, 0.6667, 0.3424], ["H", 0.3333, 0.0, 0.3424], ["H", 0.1667, 0.1667, 0.3424], ["H", 0.3333, 0.5, 0.3424], ["H", 0.5, 0.8333, 0.3424], ["H", 0.5, 0.3333, 0.3424], ["H", 0.6667, 0.6667, 0.3424], ["H", 0.8333, 0.0, 0.3424], ["H", 0.6667, 0.1667, 0.3424], ["H", 0.8333, 0.5, 0.3424], ["H", 0.0, 0.8333, 0.3424], ["H", 0.0, 0.3333, 0.3424], ["Si", 0.9992, 0.4986, 0.9987], ["Si", 0.167, 0.8376, 0.9989], ["Si", 0.0039, 0.0026, 0.0002], ["Si", 0.165, 0.3324, 0.0105], ["Si", 0.3277, 0.6669, 0.9996], ["Si", 0.3373, 0.175, 0.0003], ["Si", 0.4987, 0.5012, 0.9999], ["Si", 0.6657, 0.8323, 0.0004], ["Si", 0.4989, 0.0014, 0.9972], ["Si", 0.6699, 0.3345, 0.9988], ["Si", 0.8341, 0.6688, 0.9982], ["Si", 0.834, 0.1609, 0.9994], ["C", 0.1637, 0.6677, 0.0132], ["C", 0.3343, 0.0041, 0.0127], ["C", 0.1682, 0.1675, 0.0154], ["C", 0.3322, 0.5016, 0.0142], ["C", 0.4975, 0.8332, 0.0128], ["C", 0.5043, 0.3375, 0.0137], ["C", 0.6662, 0.6661, 0.0135], ["C", 0.8343, 0.9981, 0.0141], ["C", 0.668, 0.166, 0.0124], ["C", 0.8352, 0.5016, 0.0128], ["C", 0.0002, 0.8344, 0.0132], ["C", 0.9974, 0.332, 0.0141], ["Si", 0.1657, 0.6676, 0.0546], ["Si", 0.3341, 0.0007, 0.0543], ["Si", 0.1668, 0.1656, 0.0567], ["Si", 0.3342, 0.5012, 0.0563], ["Si", 0.4992, 0.8339, 0.0544], ["Si", 0.5019, 0.3342, 0.0549], ["Si", 0.6671, 0.6662, 0.0547], ["Si", 0.8328, 0.9989, 0.055], ["Si", 0.6662, 0.1657, 0.0542], ["Si", 0.8339, 0.501, 0.0543], ["Si", 0.9993, 0.8327, 0.0546], ["Si", 0.9983, 0.333, 0.0562], ["C", 0.1667, 0.5, 0.0688], ["C", 0.3333, 0.8333, 0.0688], ["C", 0.1667, 1.0, 0.0688], ["C", 0.3333, 0.3333, 0.0688], ["C", 0.5, 0.6667, 0.0688], ["C", 0.5, 0.1667, 0.0688], ["C", 0.6667, 0.5, 0.0688], ["C", 0.8333, 0.8333, 0.0688], ["C", 0.6667, 1.0, 0.0688], ["C", 0.8333, 0.3333, 0.0688], ["C", 0.0, 0.6667, 0.0688], ["C", 0.0, 0.1667, 0.0688], ["Si", 0.1667, 0.5, 0.1103], ["Si", 0.3333, 0.8333, 0.1103], ["Si", 0.1667, 1.0, 0.1103], ["Si", 0.3333, 0.3333, 0.1103], ["Si", 0.5, 0.6667, 0.1103], ["Si", 0.5, 0.1667, 0.1103], ["Si", 0.6667, 0.5, 0.1103], ["Si", 0.8333, 0.8333, 0.1103], ["Si", 0.6667, 1.0, 0.1103], ["Si", 0.8333, 0.3333, 0.1103], ["Si", 0.0, 0.6667, 0.1103], ["Si", 0.0, 0.1667, 0.1103], ["C", 0.1667, 0.6667, 0.1241], ["C", 0.3333, 0.0, 0.1241], ["C", 0.1667, 0.1667, 0.1241], ["C", 0.3333, 0.5, 0.1241], ["C", 0.5, 0.8333, 0.1241], ["C", 0.5, 0.3333, 0.1241], ["C", 0.6667, 0.6667, 0.1241], ["C", 0.8333, 0.0, 0.1241], ["C", 0.6667, 0.1667, 0.1241], ["C", 0.8333, 0.5, 0.1241], ["C", 0.0, 0.8333, 0.1241], ["C", 0.0, 0.3333, 0.1241], ["Si", 0.1667, 0.6667, 0.1655], ["Si", 0.3333, 0.0, 0.1655], ["Si", 0.1667, 0.1667, 0.1655], ["Si", 0.3333, 0.5, 0.1655], ["Si", 0.5, 0.8333, 0.1655], ["Si", 0.5, 0.3333, 0.1655], ["Si", 0.6667, 0.6667, 0.1655], ["Si", 0.8333, 0.0, 0.1655], ["Si", 0.6667, 0.1667, 0.1655], ["Si", 0.8333, 0.5, 0.1655], ["Si", 0.0, 0.8333, 0.1655], ["Si", 0.0, 0.3333, 0.1655], ["C", 1.0, 0.5, 0.1791], ["C", 0.1667, 0.8333, 0.1791], ["C", 0.0, 0.0, 0.1791], ["C", 0.1667, 0.3333, 0.1791], ["C", 0.3333, 0.6667, 0.1791], ["C", 0.3333, 0.1667, 0.1791], ["C", 0.5, 0.5, 0.1791], ["C", 0.6667, 0.8333, 0.1791], ["C", 0.5, 1.0, 0.1791], ["C", 0.6667, 0.3333, 0.1791], ["C", 0.8333, 0.6667, 0.1791], ["C", 0.8333, 0.1667, 0.1791], ["Si", 1.0, 0.5, 0.2206], ["Si", 0.1667, 0.8333, 0.2206], ["Si", 0.0, 0.0, 0.2206], ["Si", 0.1667, 0.3333, 0.2206], ["Si", 0.3333, 0.6667, 0.2206], ["Si", 0.3333, 0.1667, 0.2206], ["Si", 0.5, 0.5, 0.2206], ["Si", 0.6667, 0.8333, 0.2206], ["Si", 0.5, 1.0, 0.2206], ["Si", 0.6667, 0.3333, 0.2206], ["Si", 0.8333, 0.6667, 0.2206], ["Si", 0.8333, 0.1667, 0.2206], ["C", 0.1667, 0.6667, 0.2344], ["C", 0.3333, 0.0, 0.2344], ["C", 0.1667, 0.1667, 0.2344], ["C", 0.3333, 0.5, 0.2344], ["C", 0.5, 0.8333, 0.2344], ["C", 0.5, 0.3333, 0.2344], ["C", 0.6667, 0.6667, 0.2344], ["C", 0.8333, 0.0, 0.2344], ["C", 0.6667, 0.1667, 0.2344], ["C", 0.8333, 0.5, 0.2344], ["C", 0.0, 0.8333, 0.2344], ["C", 0.0, 0.3333, 0.2344], ["H", 0.1667, 0.6667, 0.2579], ["H", 0.3333, 0.0, 0.2579], ["H", 0.1667, 0.1667, 0.2579], ["H", 0.3333, 0.5, 0.2579], ["H", 0.5, 0.8333, 0.2579], ["H", 0.5, 0.3333, 0.2579], ["H", 0.6667, 0.6667, 0.2579], ["H", 0.8333, 0.0, 0.2579], ["H", 0.6667, 0.1667, 0.2579], ["H", 0.8333, 0.5, 0.2579], ["H", 0.0, 0.8333, 0.2579], ["H", 0.0, 0.3333, 0.2579], ["O", 0.705, 0.2803, 0.8628], ["La", 0.5641, 0.1403, 0.7569], ["O", 0.5758, 0.8661, 0.8392], ["O", 0.3131, 0.5678, 0.9073], ["O", 0.2012, 0.3637, 0.6344], ["O", 0.9205, 0.5403, 0.8988], ["La", 0.872, 0.7111, 0.8722], ["La", 0.3844, 0.726, 0.806], ["O", 0.2983, 0.1312, 0.6348], ["O", 0.4768, 0.1338, 0.8181], ["O", 0.4651, 0.5031, 0.637], ["O", 0.3405, 0.8822, 0.9035], ["O", 0.2359, 0.2532, 0.7089], ["O", 0.2344, 0.5493, 0.8408], ["O", 0.5515, 0.6461, 0.7633], ["La", 0.7849, 0.246, 0.9267], ["O", 0.022, 0.5209, 0.6369], ["La", 0.2976, 0.0563, 0.9279], ["O", 0.0126, 0.284, 0.9024], ["B", 0.164, 0.9914, 0.6465], ["O", 0.4788, 0.5027, 0.9643], ["B", 0.341, 0.0174, 0.8119], ["O", 0.4822, 0.5413, 0.8116], ["O", 0.033, 0.9994, 0.6352], ["O", 0.7725, 0.326, 0.7842], ["O", 0.2511, 0.8557, 0.7233], ["O", 0.6666, 0.833, 0.9648], ["La", 0.29, 0.2806, 0.7918], ["O", 0.1861, 0.6092, 0.7205], ["O", 0.8303, 0.6713, 0.9624], ["O", 0.3095, 0.5193, 0.6758], ["La", 0.0132, 0.8015, 0.7987], ["B", 0.8331, 0.2739, 0.7157], ["O", 0.3319, 0.2008, 0.9656], ["O", 0.5489, 0.1564, 0.7037], ["La", 0.515, 0.0091, 0.8653], ["O", 0.1706, 0.008, 0.6771], ["B", 0.3257, 0.5035, 0.6457], ["O", 0.8581, 0.1652, 0.6363], ["O", 0.9229, 0.5847, 0.8316], ["O", 0.9332, 0.9057, 0.8373], ["La", 0.6667, 0.396, 0.8172], ["La", 0.1175, 0.6633, 0.9294], ["O", 0.04, 0.9239, 0.9001], ["La", 0.7083, 0.9004, 0.7386], ["La", 0.8556, 0.4887, 0.6691], ["O", 0.5582, 0.2446, 0.904], ["La", 0.0407, 0.8922, 0.7206], ["O", 0.5324, 0.8197, 0.6963], ["O", 0.2718, 0.2742, 0.8412], ["O", 0.8909, 0.278, 0.6888], ["O", 0.8596, 0.6849, 0.7005], ["La", 0.49, 0.8067, 0.9299], ["O", 0.3094, 0.6482, 0.9642], ["B", 0.6265, 0.3256, 0.8796], ["O", 0.8328, 0.3986, 0.7242], ["La", 0.9963, 0.4287, 0.8576], ["O", 0.2972, 0.888, 0.8262], ["La", 0.6803, 0.7084, 0.6709], ["La", 0.426, 0.247, 0.6802], ["O", 0.2517, 0.03, 0.7913], ["O", 0.2844, 0.2755, 0.9043], ["O", 0.5119, 0.3363, 0.7692], ["O", 0.6688, 0.854, 0.6358], ["O", 0.9625, 0.6661, 0.7574], ["O", 0.6995, 0.7121, 0.9047], ["O", 0.6584, 0.3228, 0.6397], ["La", 0.3959, 0.4922, 0.8665], ["O", 0.7226, 0.6293, 0.7944], ["O", 0.5558, 0.4866, 0.7024], ["O", 0.4935, 0.9985, 0.9615], ["O", 0.6757, 0.339, 0.9631], ["O", 0.8593, 0.9624, 0.6959], ["La", 0.047, 0.1785, 0.673], ["O", 0.03, 0.0245, 0.9652], ["La", 0.7951, 0.9923, 0.813], ["La", 0.077, 0.1338, 0.8697], ["O", 0.7828, 0.1564, 0.7337], ["O", 0.6186, 0.447, 0.8719], ["O", 0.1699, 0.8429, 0.9629], ["O", 0.8159, 0.6515, 0.6371], ["O", 0.334, 0.6366, 0.6326], ["La", 0.0101, 0.4648, 0.7648], ["O", 0.2348, 0.7183, 0.7676], ["O", 0.4751, 0.9732, 0.6373], ["O", 0.0017, 0.4789, 0.9631], ["O", 0.5978, 0.9517, 0.7772], ["La", 0.7191, 0.5331, 0.7423], ["O", 0.1656, 0.8599, 0.6362], ["O", 0.1893, 0.4007, 0.7675], ["O", 0.9401, 0.1995, 0.8369], ["B", 0.5855, 0.6067, 0.79], ["La", 0.6657, 0.0542, 0.6696], ["La", 0.3426, 0.4877, 0.7247], ["O", 0.9097, 0.9235, 0.7656], ["La", 0.8561, 0.9324, 0.9314], ["O", 0.6793, 0.0139, 0.9054], ["La", 0.641, 0.5006, 0.9327], ["La", 0.2146, 0.3752, 0.9386], ["O", 0.8538, 0.1573, 0.9641], ["La", 0.3055, 0.7542, 0.6748], ["B", 0.2248, 0.7328, 0.7377]]}, "definitions": "The barrier for holes is the channel's valence edge less the insulator's, and that for electrons is the insulator's conduction edge less the channel's. By our own rule, the glass's valence edge passes over one filled level for every 20 anions, which in oxides usually puts it 0.2 to 0.7 eV under the highest, and with nitrogen can put it further. Its conduction edge passes over up to as many empty levels that are spread over fewer than ten atoms.", "notes_on_the_results": {"known_limit": "Against 12 measured cases on GaN and SiC, ten of this method's conduction edges were within about 0.8 eV, as often high as low. MgO's was about 3 eV too low, and that of an oxide of Al and Ti 1.5 eV too high. So a change in the barrier for electrons between insulators was no better than predicting none. "}, "run_times": ["r²SCAN and HSE06 on the channel's crystal (8 atoms): 8 s on 16 vCPUs (Intel Xeon).", "melt, quench and vibrations of the glass with PET-MAD, 6 runs (100 atoms): 1,336 to 2,156 s each on 4 vCPUs (AMD EPYC).", "r²SCAN relaxation of the glass in the DFT code, 6 runs (100 atoms): 276 to 1,097 s each on 16 vCPUs (AMD EPYC, Intel Xeon).", "levels of the glass in the DFT code, once with HSE06 and twice with dielectric-dependent PBE0, 6 runs (100 atoms): 235 to 538 s each on 16 vCPUs (AMD EPYC, Intel Xeon).", "melt and quench of the insulator on the channel with PET-MAD, 10 runs (270 atoms): 1,146 to 1,769 s each on 16 vCPUs (AMD EPYC).", "r²SCAN relaxation of the stack in the DFT code, 10 runs (366 atoms): 271 to 1,052 s each on 16 vCPUs (AMD EPYC, Intel Xeon)."]}